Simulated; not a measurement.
{"formula": "Ti6O11(OH)2", "space_group": "C2/m", "property": "lattice thermal conductivity", "of": {"temperature_K": 600}, "method": {"name": "the phonons' Boltzmann equation with three-phonon, four-phonon and isotope scattering, and wave-like tunnelling between branches, on forces from r²SCAN", "program": "The DFT code, phono3py 4.13 and FourPhonon 1.3, with our own scripts for the force constants", "known_error": "In our tests near 300 K, some in PBEsol, crystals that were too anharmonic for this method or had imaginary modes came out at 0.3 to 4 times the measured value."}, "notes": ["The crystal is taken as perfectly ordered, and any mixing of its elements on one kind of site, as in a solid solution, would usually lower the conductivity, and greatly if their masses differ widely.", "An element's sites are numbered in the order in which the structure lists them.", "Wavevectors q are in the reciprocal axes of the conventional cell.", "The remaining notes are on the crystal's structure and ground state.", "In a wide-gap oxide of Ti, V, Nb, Ta, Mo or W, the gap in r²SCAN is typically 0 to 15% below the measured edge of absorption, by our tests."], "caution": "Some of these results are doubtful; see the notes after them.", "values": {"conductivity_W_per_m_K": null}, "structure": {"cell": {"a": 14.744, "b": 3.732, "c": 9.311, "beta": 97.46}, "sites": [["Ti", "4i", 0.1147, 0, 0.0914], ["Ti", "4i", 0.1656, 0, 0.4473], ["Ti", "4i", 0.2284, 0, 0.7712], ["O", "2a", 0, 0, 0], ["O", "4i", 0.0636, 0, 0.3009], ["O", "4i", 0.1249, 0, 0.6178], ["O", "4i", 0.1703, 0, 0.9233], ["O", "4i", 0.237, 0, 0.2505], ["O", "4i", 0.2971, 0, 0.5654], ["O", "4i", 0.357, 0, 0.8747], ["H", "4i", 0.0009, 0, 0.6859]], "relaxed_in": "r²SCAN", "starting_structure": "a calculated one from the Materials Project"}, "ground_state": {"method": "r²SCAN", "program": "dft", "energy_above_hull_meV_per_atom": 36, "magnetic_order": "none"}, "notes_on_the_results": {"notes": ["The conductivity isn't settled, since the calculation gives its phonons a mean width of 14.5% of their frequencies, which is too wide for the method, whose limit is 8%. That width may be the method's error, since the crystal has stiff bonds, with phonons up to 3604 cm⁻¹, and where such bonds swing, as in a molecular ion, this method can overstate four-phonon scattering. Without four-phonon scattering, whose calculated rates are unsure once they are so high, the mean width would be 4.9%. The fitted force constants give no imaginary phonon.", "The solution itself came to 3.11 W/(m K), as a mean over directions. That and the figures below may be far off, and count as no values. In our tests, crystals that were too anharmonic mostly came out at 0.4 to 0.9 times their measured conductivities, but CuI at 4 times. The force constants were fitted to the forces in 70 randomly displaced supercells, with Born charges found by perturbation theory with r²SCAN.", "By direction, the solution came to 1.99 W/(m K) along a, 3.92 along b and 3.34 along c, and its principal values are 1.94, 3.48 and 3.92. The lowest lies 10° from a.", "The heat capacity is 3.01 MJ/(m³ K). In displacements as large as classical thermal motion's, the cubic forces are 22% of the harmonic ones. The strongest bonds set that figure, which says little of a loosely held atom. Over all the modes, most of which carry little heat, the phonons' widths are on average 14.5% of their frequencies, and would be 4.9% without four-phonon scattering. Four-phonon collisions make 24% of the scattering of those that carry the heat.", "Half of the heat is carried by phonons below 69 cm⁻¹, and nine tenths below 314, in a spectrum that reaches 3604 and whose widest gap runs from 1058 to 3562. Half is carried by free paths of over 13 nm, in modes that hold 0.65% of the heat capacity. Half is carried by phonons that are faster than 3.6 km/s, and half by those that live longer than 2.9 ps. These medians follow whichever modes still carry the heat, so more scattering can raise them. Those figures are of the mean over directions. In the worst one, half of the heat is carried by modes that hold 0.28% of the heat capacity, and the carriers' velocities have a median component that way of 2.2 km/s, and their lifetimes a median of 3.8 ps. In the best, those are 0.70%, 2.8 km/s and 2.2 ps.", "By frequency, in steps of 50 cm⁻¹ from zero, the shares of the heat are 33, 37, 11, 3, 2, 3, 4, 2 and 1%, with 5% above 450. By branch, counted from the lowest at each wavevector, the first 6 carry 27, 30, 17, 3, 3 and 2%, and the other 57 together 19%.", "These are the 8 modes with the largest shares of the heat on this mesh of 330 wavevectors, each with its number of equivalent wavevectors, its frequency, speed and lifetime, and their joint share: branch 2 at q = (0, 1/11, 0), ×2, 35 cm⁻¹, 4.3 km/s, 29 ps, 5.0%; branch 2 at q = (0, 0, 1/5), ×2, 31 cm⁻¹, 4.2 km/s, 30 ps, 4.2%; branch 1 at q = (1/3, 0, −1/5), ×2, 30 cm⁻¹, 3.6 km/s, 26 ps, 2.6%; branch 3 at q = (0, 0, 1/5), ×2, 61 cm⁻¹, 8.3 km/s, 4.3 ps, 2.4%; branch 2 at q = (1/3, 1/11, 0), ×4, 46 cm⁻¹, 4.4 km/s, 7.6 ps, 2.2%; branch 3 at q = (1/3, 0, 0), ×2, 46 cm⁻¹, 6.4 km/s, 6.3 ps, 2.2%; branch 3 at q = (0, 1/11, 1/5), ×4, 86 cm⁻¹, 7.4 km/s, 2.2 ps, 1.9%; branch 1 at q = (1/3, 0, 1/5), ×2, 39 cm⁻¹, 3.9 km/s, 16 ps, 1.6%. The modes nearest Γ also stand for the longer waves that the mesh misses, so their shares, and those of the lowest frequencies, depend on the mesh. The four-phonon rates are sampled at random, so the lifetime and share of a mode that is scattered mostly that way can be far off.", "It would be 27% higher without four-phonon scattering, the same with one isotope of each element, and the same by relaxation times, which treat every collision as resisting the flow. Tunnelling between modes gives 32% of it, or 1.0 W/(m K), which is left out of the shares of the heat above. Our own correction for the longest sound waves, which phono3py's mesh samples poorly, gives 11% of the conductivity. In grains of 100 nm, whose walls scatter every phonon, it is 2.70 W/(m K), or 87% as much. That includes 1.0 W/(m K) of tunnelling, which was calculated again with the walls' scattering added to the modes' widths. Of the heat in those grains, tunnelling aside, half is carried below 79 cm⁻¹ and nine tenths below 342, and the lowest three branches carry 67%. With tunnelling, the conductivity within such a grain is 1.81 W/(m K) along a, 3.43 along b and 2.79 along c. Tunnelling isn't calculated again for the mean values without four-phonon scattering and with one isotope of each element, but is held at 1.0 W/(m K).", "By the fitted force constants, the lowest optical mode at Γ is 119 cm⁻¹, moving the atoms mostly along a, with 52% of its kinetic energy on Ti (35% on Ti2 and 14% on Ti1) and 47% on O (16% on O4 and 10% on O1); and the lowest mode of the waves that double the cell, at the zone-boundary point q = (1, 0, 0), is 35 cm⁻¹, moving the atoms mostly along b, with 60% of its kinetic energy on Ti (24% on Ti2 and 21% on Ti3) and 40% on O. Under 40 cm⁻¹ the fit can be off by tens of cm⁻¹, and can hide a weak instability. A mode can be low because its atoms are heavy, so these shares needn't show which atom is held most loosely.", "At 600 K its phonons are strongly damped. Heat then also shifts their frequencies, which is left out, and can change the value by a third or more. The widths and the four-phonon share may be too high, and the conductivity too low, since the crystal has stiff bonds, with phonons up to 3604 cm⁻¹, and where such bonds swing, as in a molecular ion, this method can overstate four-phonon scattering. Hydrogen's zero-point motion is large, and its effect on the force constants is left out. In our test, r²SCAN gave LiH 1.5 times its measured conductivity, and NaH 3 times a pressed pellet's.", "A separate calculation of its harmonic spectrum, by frozen waves, found no imaginary mode at its own wavevectors."]}, "run_times": {"this_property": ["Drawing of randomly displaced supercells: 2 s on 4 vCPUs (Intel Xeon).", "r²SCAN single point, 74 runs: from 6 s (84 atoms, 4 k-points) to 41 s (105 atoms, 2×2×2 k-mesh) on 16 vCPUs, summing to 21 min.", "r²SCAN DFPT permittivity and Born charges with their ground state (21 atoms, 40 k-points, further k-points of its own for the field's response): 30 s on 16 vCPUs (Intel Xeon).", "phono3py and FourPhonon, phonon Boltzmann transport with three-phonon scattering and randomly sampled four-phonon processes, after a fit of force constants to given forces (21 atoms, 330 three-phonon q-points): 6.5 min on 16 vCPUs (AMD EPYC).", "Together these used 7.4 vCPU-hours."]}}